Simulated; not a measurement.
{"series": "La on Ga in β-Ga₂O₃", "what_changes": "the dopant's concentration, and with it the shape of its ordered array", "about": "These values are gathered from the members' own records, and the series may have further members that aren't given here. A pair of members is compared in the methods that have both. The methods disagree on it if two put it in opposite orders, each by more than any stated margin, and it's otherwise too close to tell if one is within that margin. Signs are counted likewise. A percentage is null where the mean size is within the margin. Agreement between methods doesn't show that they're right.", "quantities": [{"quantity": "free electrons for each dopant, with holes negative", "methods_and_checks": ["Plane-wave PAW calculations in VASP 6.6.1 (our patched build) of ordered supercells with the undoped lattice, on r²SCAN's structures (with rVV10 in a layered host), with no spin–orbit coupling. Our own script unfolds their bands onto the host's."], "members": [{"member": "1.67% of the Ga sites (6.3×10²⁰ cm⁻³)", "note": "It takes the site Ga 4i, beside 6 O. In r²SCAN, TASK and LAK other states lie between the host's edges, so the cell's own gap is narrower.", "r²SCAN": 0.0, "TASK": 0.0, "LAK": 0.0}, {"member": "4.17% of the Ga sites (1.6×10²¹ cm⁻³)", "note": "It takes the site Ga 4i, beside 6 O. In HSE06, r²SCAN, TASK and LAK other states lie between the host's edges, so the cell's own gap is narrower.", "HSE06": 0.0, "r²SCAN": 0.0, "TASK": 0.0, "LAK": 0.0}, {"member": "8.33% of the Ga sites (3.2×10²¹ cm⁻³)", "note": "It takes the site Ga 4i, beside 6 O. Here the host is distorted throughout the cell, which changes its bands too. In HSE06, r²SCAN, TASK and LAK other states lie between the host's edges, so the cell's own gap is narrower.", "HSE06": 0.0, "r²SCAN": 0.0, "TASK": 0.0, "LAK": 0.0}], "agreement": {"margin": 0.15, "all methods": {"on_each_member's_sign": {"agree": 0, "disagree": 0, "too_close_to_tell": 3}, "on_each_pair's_order": {"agree": 0, "disagree": 0, "too_close_to_tell": 3}}, "TASK against r²SCAN": {"on_each_member's_sign": {"agree": 0, "disagree": 0, "too_close_to_tell": 3}, "on_each_pair's_order": {"agree": 0, "disagree": 0, "too_close_to_tell": 3}, "mean_difference": 0.0, "mean_absolute_difference_as_percent_of_the_mean_size": null, "mean_absolute_difference_in_changes_between_members_as_percent_of_their_mean_size": null}, "LAK against r²SCAN": {"on_each_member's_sign": {"agree": 0, "disagree": 0, "too_close_to_tell": 3}, "on_each_pair's_order": {"agree": 0, "disagree": 0, "too_close_to_tell": 3}, "mean_difference": 0.0, "mean_absolute_difference_as_percent_of_the_mean_size": null, "mean_absolute_difference_in_changes_between_members_as_percent_of_their_mean_size": null}, "HSE06 against r²SCAN": {"on_each_member's_sign": {"agree": 0, "disagree": 0, "too_close_to_tell": 2}, "on_each_pair's_order": {"agree": 0, "disagree": 0, "too_close_to_tell": 1}, "mean_difference": 0.0, "mean_absolute_difference_as_percent_of_the_mean_size": null, "mean_absolute_difference_in_changes_between_members_as_percent_of_their_mean_size": null}}}, {"quantity": "the gap between the cell's own filled and empty bands, at the undoped lattice, in eV", "methods_and_checks": ["Plane-wave PAW calculations in VASP 6.6.1 (our patched build) of ordered supercells with the undoped lattice, on r²SCAN's structures (with rVV10 in a layered host), with no spin–orbit coupling. Our own script unfolds their bands onto the host's. It's over the k-points that were run, and counts the dopant's own bands. It's negative where they overlap, and isn't given where the carriers are clearly free or a band is partly filled. "], "members": [{"member": "1.67% of the Ga sites (6.3×10²⁰ cm⁻³)", "note": "It takes the site Ga 4i, beside 6 O. In r²SCAN, TASK and LAK other states lie between the host's edges, so the cell's own gap is narrower.", "r²SCAN": 2.94, "TASK": 3.984, "LAK": 3.214}, {"member": "4.17% of the Ga sites (1.6×10²¹ cm⁻³)", "note": "It takes the site Ga 4i, beside 6 O. In HSE06, r²SCAN, TASK and LAK other states lie between the host's edges, so the cell's own gap is narrower.", "HSE06": 4.173, "r²SCAN": 2.973, "TASK": 4.004, "LAK": 3.255}, {"member": "8.33% of the Ga sites (3.2×10²¹ cm⁻³)", "note": "It takes the site Ga 4i, beside 6 O. Here the host is distorted throughout the cell, which changes its bands too. In HSE06, r²SCAN, TASK and LAK other states lie between the host's edges, so the cell's own gap is narrower.", "HSE06": 4.349, "r²SCAN": 3.17, "TASK": 4.188, "LAK": 3.46}], "agreement": {"margin": 0.01, "all methods": {"on_each_member's_sign": {"agree": 3, "disagree": 0}, "on_each_pair's_order": {"agree": 3, "disagree": 0}}, "TASK against r²SCAN": {"on_each_member's_sign": {"agree": 3, "disagree": 0}, "on_each_pair's_order": {"agree": 3, "disagree": 0}, "mean_difference": 1.03, "mean_absolute_difference_as_percent_of_the_mean_size": 34.1, "mean_absolute_difference_in_changes_between_members_as_percent_of_their_mean_size": 11.3}, "LAK against r²SCAN": {"on_each_member's_sign": {"agree": 3, "disagree": 0}, "on_each_pair's_order": {"agree": 3, "disagree": 0}, "mean_difference": 0.282, "mean_absolute_difference_as_percent_of_the_mean_size": 9.3, "mean_absolute_difference_in_changes_between_members_as_percent_of_their_mean_size": 7.0}, "HSE06 against r²SCAN": {"on_each_member's_sign": {"agree": 2, "disagree": 0}, "on_each_pair's_order": {"agree": 1, "disagree": 0}, "mean_difference": 1.19, "mean_absolute_difference_as_percent_of_the_mean_size": 38.7, "mean_absolute_difference_in_changes_between_members_as_percent_of_their_mean_size": 10.7}}}, {"quantity": "the change in the gap between the host's band edges, at the undoped lattice, in eV", "methods_and_checks": ["Plane-wave PAW calculations in VASP 6.6.1 (our patched build) of ordered supercells with the undoped lattice, on r²SCAN's structures (with rVV10 in a layered host), with no spin–orbit coupling. Our own script unfolds their bands onto the host's. None of these functionals has the carriers' dynamical screening, which narrows a real doped crystal's gap, and only the hybrid has part of their exchange. The gap's narrowing by carriers missed our check: for Si in β-Ga₂O₃ and Zn in GaAs, HSE06 gave only about 12% of that inferred from measurements, and the meta-GGAs about 5%. For 11 isovalent dopants in tetrahedral hosts and In₂O₃, HSE06's change of gap, with the lattice free, always had the measured sign, and a median error of 0.02 eV, or 18% (15 to 34% in the meta-GGAs). It missed our check on the differences between one host's dopants. The array's shape matters. For 147 dopants in two shapes of cell, scaled to one concentration, r²SCAN's change of gap differed by a median of 0.012 eV (28% of it), and for one in ten by over 0.04 eV, or more than its own size. The edges are the host's own, at a point 0.70 Å⁻¹ from Γ and at Γ, and each is the mean of any states that the dopant splits, at one k-point of the cell. Its own states, a split-off one or another valley may lie further into the gap."], "members": [{"member": "1.67% of the Ga sites (6.3×10²⁰ cm⁻³)", "note": "It takes the site Ga 4i, beside 6 O. In r²SCAN, TASK and LAK other states lie between the host's edges, so the cell's own gap is narrower.", "r²SCAN": 0.072, "TASK": 0.065, "LAK": 0.072}, {"member": "4.17% of the Ga sites (1.6×10²¹ cm⁻³)", "note": "It takes the site Ga 4i, beside 6 O. In HSE06, r²SCAN, TASK and LAK other states lie between the host's edges, so the cell's own gap is narrower.", "HSE06": 0.169, "r²SCAN": 0.18, "TASK": 0.163, "LAK": 0.185}, {"member": "8.33% of the Ga sites (3.2×10²¹ cm⁻³)", "note": "It takes the site Ga 4i, beside 6 O. Here the host is distorted throughout the cell, which changes its bands too. In HSE06, r²SCAN, TASK and LAK other states lie between the host's edges, so the cell's own gap is narrower.", "HSE06": 0.369, "r²SCAN": 0.386, "TASK": 0.353, "LAK": 0.396}], "agreement": {"margin": 0.01, "all methods": {"on_each_member's_sign": {"agree": 3, "disagree": 0}, "on_each_pair's_order": {"agree": 3, "disagree": 0}}, "TASK against r²SCAN": {"on_each_member's_sign": {"agree": 3, "disagree": 0}, "on_each_pair's_order": {"agree": 3, "disagree": 0}, "mean_difference": -0.019, "mean_absolute_difference_as_percent_of_the_mean_size": 8.9, "mean_absolute_difference_in_changes_between_members_as_percent_of_their_mean_size": 8.3}, "LAK against r²SCAN": {"on_each_member's_sign": {"agree": 3, "disagree": 0}, "on_each_pair's_order": {"agree": 3, "disagree": 0}, "mean_difference": 0.005, "mean_absolute_difference_as_percent_of_the_mean_size": 2.4, "mean_absolute_difference_in_changes_between_members_as_percent_of_their_mean_size": 3.2}, "HSE06 against r²SCAN": {"on_each_member's_sign": {"agree": 2, "disagree": 0}, "on_each_pair's_order": {"agree": 1, "disagree": 0}, "mean_difference": -0.014, "mean_absolute_difference_as_percent_of_the_mean_size": 4.9, "mean_absolute_difference_in_changes_between_members_as_percent_of_their_mean_size": 2.9}}}, {"quantity": "the change in the gap once the lattice is free, in eV", "methods_and_checks": ["Plane-wave PAW calculations in VASP 6.6.1 (our patched build) of ordered supercells with the undoped lattice, on r²SCAN's structures (with rVV10 in a layered host), with no spin–orbit coupling. Our own script unfolds their bands onto the host's. None of these functionals has the carriers' dynamical screening, which narrows a real doped crystal's gap, and only the hybrid has part of their exchange. The gap's narrowing by carriers missed our check: for Si in β-Ga₂O₃ and Zn in GaAs, HSE06 gave only about 12% of that inferred from measurements, and the meta-GGAs about 5%. For 11 isovalent dopants in tetrahedral hosts and In₂O₃, HSE06's change of gap, with the lattice free, always had the measured sign, and a median error of 0.02 eV, or 18% (15 to 34% in the meta-GGAs). It missed our check on the differences between one host's dopants. The array's shape matters. For 147 dopants in two shapes of cell, scaled to one concentration, r²SCAN's change of gap differed by a median of 0.012 eV (28% of it), and for one in ten by over 0.04 eV, or more than its own size. The edges are the host's own, at a point 0.70 Å⁻¹ from Γ and at Γ, and each is the mean of any states that the dopant splits, at one k-point of the cell. Its own states, a split-off one or another valley may lie further into the gap. To that is added the undoped host's change of gap, in r²SCAN, under the strain that would free the doped cell."], "members": [{"member": "1.67% of the Ga sites (6.3×10²⁰ cm⁻³)", "note": "It takes the site Ga 4i, beside 6 O. In r²SCAN, TASK and LAK other states lie between the host's edges, so the cell's own gap is narrower.", "r²SCAN": -0.022, "TASK": -0.029, "LAK": -0.022}, {"member": "4.17% of the Ga sites (1.6×10²¹ cm⁻³)", "note": "It takes the site Ga 4i, beside 6 O. In HSE06, r²SCAN, TASK and LAK other states lie between the host's edges, so the cell's own gap is narrower.", "HSE06": -0.064, "r²SCAN": -0.053, "TASK": -0.07, "LAK": -0.048}, {"member": "8.33% of the Ga sites (3.2×10²¹ cm⁻³)", "note": "It takes the site Ga 4i, beside 6 O. Here the host is distorted throughout the cell, which changes its bands too. In HSE06, r²SCAN, TASK and LAK other states lie between the host's edges, so the cell's own gap is narrower.", "HSE06": -0.074, "r²SCAN": -0.058, "TASK": -0.09, "LAK": -0.048}], "agreement": {"margin": 0.01, "all methods": {"on_each_member's_sign": {"agree": 3, "disagree": 0}, "on_each_pair's_order": {"agree": 2, "disagree": 0, "too_close_to_tell": 1}}, "TASK against r²SCAN": {"on_each_member's_sign": {"agree": 3, "disagree": 0}, "on_each_pair's_order": {"agree": 2, "disagree": 0, "too_close_to_tell": 1}, "mean_difference": -0.0187, "mean_absolute_difference_as_percent_of_the_mean_size": 42.1, "mean_absolute_difference_in_changes_between_members_as_percent_of_their_mean_size": 69.4}, "LAK against r²SCAN": {"on_each_member's_sign": {"agree": 3, "disagree": 0}, "on_each_pair's_order": {"agree": 2, "disagree": 0, "too_close_to_tell": 1}, "mean_difference": 0.005, "mean_absolute_difference_as_percent_of_the_mean_size": 11.3, "mean_absolute_difference_in_changes_between_members_as_percent_of_their_mean_size": 27.8}, "HSE06 against r²SCAN": {"on_each_member's_sign": {"agree": 2, "disagree": 0}, "on_each_pair's_order": {"agree": 0, "disagree": 0, "too_close_to_tell": 1}, "mean_difference": -0.0135, "mean_absolute_difference_as_percent_of_the_mean_size": 24.3, "mean_absolute_difference_in_changes_between_members_as_percent_of_their_mean_size": null}}}, {"quantity": "the lattice's mean linear strain over the dopants' density, in Å³", "methods_and_checks": ["r²SCAN in VASP 6.6.1 (our patched build): the stress of an ordered supercell, relaxed at the undoped lattice, over the host's stiffness. Against measured lattices, for 17 dopants in Si, Ge, diamond, GaAs, GaSb and two oxides, the median error in the strain over the dopants' density was 0.25 Å³, or 9%, with every sign right, which passed our check. In those oxides, Nb's in SrTiO₃ was 1% too large, and Sn's in In₂O₃ 37% too small. It has no layered host."], "members": [{"member": "1.67% of the Ga sites (6.3×10²⁰ cm⁻³)", "note": "It takes the site Ga 4i, beside 6 O. In r²SCAN, TASK and LAK other states lie between the host's edges, so the cell's own gap is narrower.", "r²SCAN": 6.27}, {"member": "4.17% of the Ga sites (1.6×10²¹ cm⁻³)", "note": "It takes the site Ga 4i, beside 6 O. In HSE06, r²SCAN, TASK and LAK other states lie between the host's edges, so the cell's own gap is narrower.", "r²SCAN": 6.19}, {"member": "8.33% of the Ga sites (3.2×10²¹ cm⁻³)", "note": "It takes the site Ga 4i, beside 6 O. Here the host is distorted throughout the cell, which changes its bands too. In HSE06, r²SCAN, TASK and LAK other states lie between the host's edges, so the cell's own gap is narrower.", "r²SCAN": 5.82}]}]}